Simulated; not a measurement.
{"formula": "KCuRuF6", "space_group": "C2", "property": "Bader charges", "method": {"name": "r²SCAN, with Bader's analysis of the density", "program": "our DFT code", "known_error": "In our tests on over 100 crystals, our DFT code's and VASP's mean charges of an element differed by 0.01 e in the median, and by about 0.3 e at most, in perchlorates, where our DFT code's match a calculation with all the electrons."}, "notes": ["A Bader charge is not an oxidation state: in a salt it's usually smaller, and in an alloy it also counts how the atoms share the space.", "Our own script averages the atoms' charges, and gives any maximum of the density on a bond between two like atoms of a non-metal or metalloid to those atoms.", "The remaining notes are on the crystal's structure and ground state.", "r²SCAN can choose the wrong magnetic order, or give one to a crystal that really has none."], "caution": "The crystal's structure or ground state is in some doubt; see the notes after the results.", "values": {"mean_charges_e": {"K": 0.92, "Cu": 1.3, "Ru": 1.87, "F": -0.68}, "mean_basin_volumes_Å3": {"K": 20.3, "Cu": 9.9, "Ru": 12.1, "F": 15.3}}, "structure": {"cell": {"a": 5.593, "b": 8.99, "c": 5.693, "beta": 92.37}, "sites": [["K", "2a", 0, 0, 0], ["Cu", "2b", 0, 0.6849, 0.5], ["Ru", "2b", 0, 0.3458, 0.5], ["F", "4c", 0.1344, 0.5169, 0.6899], ["F", "4c", 0.1537, 0.2016, 0.7088], ["F", "4c", 0.1891, 0.8354, 0.6684]], "relaxed_in": "r²SCAN", "starting_structure": "a calculated one from the Alexandria database"}, "ground_state": {"method": "r²SCAN", "program": "our DFT code", "energy_above_hull_meV_per_atom": 52, "magnetic_order": "ferromagnetic", "kind_of_order_is_decided_in_this_method": false}, "notes_on_the_results": {"notes": ["The basins leave out 6% of the cell, where the density is under 0.001 electrons per bohr³.", "The remaining notes are on the crystal's structure and ground state.", "The crystal's relaxation began in space group P312 with 9 atoms in the primitive cell, and didn't keep that symmetry.", "The magnetic order is undecided, since the lowest states are too close to rank with confidence.", "Without a U, the gap in r²SCAN of a compound with moments on an open d shell can be several times too narrow.", "The ground state leaves out spin–orbit coupling, which is strong on Ru, and can change or remove the moments, and with them the order and any gap."]}, "run_times": {"this_property": ["Our DFT code, r²SCAN single point with Bader charges (9 atoms, 288 k-points, spin-polarised): 38 s on 16 vCPUs (Intel Xeon)."]}}